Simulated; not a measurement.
{"formula": "Tl2HfI4Br2", "space_group": "C2/m", "property": "relaxed structure and formation energy", "method": {"name": "r²SCAN+rVV10", "program": "our DFT code"}, "notes": ["The values with spin–orbit coupling rest on a further run, with no atom moved. All the others leave it out. In our tests on six compounds, our DFT code and VASP differed by 0.01 eV per atom on average in the coupling's effect on the formation energy.", "The hull is built from a list of measured and predicted phases of these elements, in the same method. Most of those were relaxed by a learned potential and then loosely by DFT, which in a few left the potential's cell as it was.", "In our tests the cohesive energies of 22 transition metals missed by 0.4 eV per atom on average, and a compound carries its elements' errors in proportion.", "Without spin–orbit coupling, which lowers free atoms of Tl, Pb, Bi and Po, the cohesive energy is too high.", "Our list of phases has no other structure of this formula, so none was compared.", "The gap of a halide in r²SCAN+rVV10 is typically 25 to 35% too narrow, by our tests.", "With spin–orbit coupling a gap in r²SCAN+rVV10 is usually too narrow, so it needn't be nearer the real one than the gap without."], "structure": {"cell": {"a": 13.029, "b": 7.99, "c": 8.038, "beta": 128.49}, "sites": [["Tl", "4i", 0.2472, 0, 0.7599], ["Hf", "2a", 0, 0, 0], ["I", "8j", 0.0404, 0.2504, 0.2874], ["Br", "4i", 0.2471, 0, 0.1814]], "relaxed_in": "r²SCAN+rVV10", "before_relaxation": {"source": "a calculated one from the Alexandria database", "space_group": "C2/m", "cell": {"a": 13.745, "b": 8.207, "c": 8.09, "beta": 126.05}, "sites": [["Tl", "4i", 0.2445, 0, 0.7238], ["Hf", "2a", 0, 0, 0], ["I", "8j", 0.0481, 0.2471, 0.2912], ["Br", "4i", 0.2249, 0, 0.1389]]}}, "values": {"formation_energy_eV_per_atom": -1.062, "energy_above_hull_meV_per_atom": 13, "cohesive_energy_eV_per_atom": 3.3, "band_gap_eV": 2.37, "gap_is_direct": true, "least_direct_gap_eV": 2.37, "density_g_per_cm3": 6.36, "volume_Å3_per_atom": 36.39, "magnetic_order": "none", "formation_energy_with_spin_orbit_eV_per_atom": -1.013, "band_gap_with_spin_orbit_eV": 2.23, "least_direct_gap_with_spin_orbit_eV": 2.26, "dimensions_of_bonding": 3, "is_polar": false, "nearest_neighbours_Å": {"Hf–Br": 2.58, "Hf–I": 2.85, "Tl–Br": 3.39}, "neighbours": {"Tl": "3 Br (1 at 3.39 and 2 at 4.02 Å) and 4 I (2 at 3.60 and 2 at 3.62 Å) [4 more I at 4.05 Å]", "Hf": "2 Br at 2.58 Å (180° apart) and 4 I at 2.85 Å [HfBr₂I₄ octahedron]", "I": "1 Hf at 2.85 Å and 2 Tl at 3.60 and 3.62 Å", "Br": "1 Hf at 2.58 Å and 3 Tl (1 at 3.39 and 2 at 4.02 Å)"}, "lowest_mixture_of_other_formulas": [{"formula": "Tl2HfI6", "space_group": "P2_1/c", "share_of_atoms": 0.667, "formation_energy_eV_per_atom": -0.931, "structure_is_from": "Alexandria"}, {"formula": "Tl2HfBr6", "space_group": "P2_1/c", "share_of_atoms": 0.333, "formation_energy_eV_per_atom": -1.362, "structure_is_from": "OQMD"}], "energy_above_that_mixture_meV_per_atom": 13}, "notes_on_the_results": {"notes": ["DFT reaches this structure both by itself and after a learned potential has taken the relaxation's first steps. No distortion of lower symmetry was looked for, except any that an order of spins or orbitals brings, so the crystal may be unstable against one.", "Through its 4 I and 3 Br, Tl shares edges with 4 Tl and 3 Hf, and corners with 2 Tl and 1 Hf. Through its 4 I and 2 Br, Hf shares edges with 6 Tl, and corners with 2 Tl.", "The formation energy is relative to hcp Tl, hcp Hf, solid I₂ and solid Br₂.", "No moments survive from a start with parallel spins.", "The band gap is direct, at Γ."], "on_the_method": {"known_error": "On compounds with a large volume per atom in our tests, it missed measured formation enthalpies by 0.06 eV per atom and volumes by 1.7% on average. Its competing phases and elements may have used any of our builds. Put on one zero, their energies agreed within 0.13 meV per atom in nine of ten, but about one magnetic run in fifty ended in another state."}}, "run_times": {"relaxation_and_ground_state": ["The learned potential PET-MAD, first guess at the structure, which DFT may not use (9 atoms): 14 s on 4 vCPUs (AMD EPYC).", "Our DFT code, r²SCAN+rVV10 single point, 3 runs (9 atoms): from 15 s (24 k-points) to 27 s (3×3×3 k-mesh, spin-polarised) on 4 vCPUs (Intel Xeon), summing to 67 s.", "Our DFT code, r²SCAN+rVV10 relaxation, 3 runs (9 atoms): from 25 s (16 k-points, 6 steps) to 37 s (3×3×3 k-mesh, 8 steps) on 4 vCPUs (Intel Xeon), summing to 91 s.", "Our DFT code, r²SCAN+rVV10 relaxation (9 atoms, 5×5×5 k-mesh, 2 steps): 14 s on 16 vCPUs (Intel Xeon).", "Our DFT code, r²SCAN+rVV10 single point with band energies (9 atoms, 3×3×3 k-mesh, bands at 68 k-points): 5 s on 16 vCPUs (AMD EPYC).", "Our DFT code, r²SCAN+rVV10 single point with band energies, 2 runs (9 atoms, 3×3×3 k-mesh): 20 s (bands at 15 k-points) and 21 s (bands at 22 k-points) on 4 vCPUs (Intel Xeon).", "Our DFT code, r²SCAN+rVV10+SOC single point with band energies, 2 runs (9 atoms, 24 k-points): 14 s (bands at 13 k-points) and 14 s (with a search for the band edges over many further k-points) on 16 vCPUs (Intel Xeon).", "Together these used 27 vCPU-minutes."]}}